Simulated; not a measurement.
{"formula": "LiDySn", "space_group": "P6_3mc", "property": "surface energy and work function", "of": {"face": "(1 0 -1 0)", "termination": "2 Dy, with Li2Sn2 at 1.25 Å beneath it as cut"}, "method": {"name": "r²SCAN on a slab", "program": "our DFT code", "known_error": "In our r²SCAN tests, work functions were 0.2 eV too low on average and up to 0.7 (37 faces of 16 crystals), and five elements' mean surface energies within 21% of measurement; compounds' are untested."}, "notes": ["The surface stress is rough: in our test on one face of a metal, it went from 0.8 to 1.9 N/m with the mesh and the thickness.", "The cut parts a slightly buckled plane of atoms, and a face that ends in the whole plane can have very different values.", "The cut breaks 17.5 Dy–Sn (3.24 to 3.35 Å), 17.5 Li–Dy (3.16 to 3.39 Å), 5.8 Dy–Dy (3.69 Å) and 5.8 Li–Sn (2.70 to 2.72 Å) bonds per nm², for the two new faces together.", "The slab is bare and stoichiometric. A learned potential (PET-OMat) chose its cut and starting positions, from which r²SCAN relaxed it, with its middle held. A reconstruction may have been missed, and no other thickness was tried.", "The values leave out spin–orbit coupling.", "The remaining notes are on the crystal's structure and ground state.", "Dy is calculated as trivalent, with its 4f electrons held in the core, so their moment and levels are left out. Its PAW file is pslibrary's, regenerated with an added f projector that was set by agreement with VASP.", "The ground state's values with spin–orbit coupling are our DFT code's without it, plus the changes that VASP finds in r²SCAN, since our DFT code can't add it with our PAW files that hold 4f electrons in the core."], "caution": "Some of these results are doubtful; see the notes after them.", "structure": {"cell": {"a": 9.315, "c": 7.349}, "sites": [["Li", "2b", "1/3", "2/3", 0], ["Li", "6c", 0.1668, 0.8332, 0.3818], ["Dy", "2a", 0, 0, 0.1729], ["Dy", "6c", 0.4883, 0.5117, 0.679], ["Sn", "2b", "1/3", "2/3", 0.4135], ["Sn", "6c", 0.1667, 0.8333, 0.9429]], "relaxed_in": "r²SCAN", "starting_structure": "a calculated one from the Materials Project", "slab": {"atoms": 48, "thickness_A": 16.1, "surface_cell": {"a": 7.35, "b": 9.32, "gamma": 90.0}}}, "values": {"surface_energy_J_per_m2": 1.27, "work_function_eV": 2.56, "tensile_surface_stress_averaged_over_directions_N_per_m": -0.3, "outer_atoms_move_out_from_slab_middle_A": {"Dy": -0.5}}, "ground_state": {"method": "r²SCAN", "program": "our DFT code", "energy_above_hull_meV_per_atom": 0, "magnetic_order_without_4f_moments": "none"}, "notes_on_the_results": {"notes": ["Relaxing forms new Li–Sn bonds of 2.80 Å in place of severed ones.", "It moves Li atoms by up to 1.3 Å, so the values are of a face that has rearranged, and may no longer end as it was cut.", "Another cut of this face gives 1.24 J/m², as the mean of its two sides.", "The remaining notes are on the crystal's structure and ground state.", "The ground state's bands, in r²SCAN, touch or overlap only slightly, and that functional can close a real gap."]}, "run_times": {"this_property": ["The learned potential PET-OMat, first guess at the structure, which DFT may not use (24 atoms): 9 s on 4 vCPUs (Intel Xeon).", "The learned potential PET-OMat, screening and relaxations of candidate slabs, 4 runs: from 85 s (at most 112 atoms, 1 face) to 5.5 min (at most 112 atoms, 10 faces) on 16 vCPUs (AMD EPYC), summing to 12 min.", "Our DFT code, r²SCAN relaxation in a fixed cell, 7 runs (cell with vacuum): from 55 s (48 atoms, 16 k-points, 6 steps) to 5.5 min (96 atoms, 12 k-points, 7 steps) on 16 vCPUs (AMD EPYC), summing to 13 min.", "Our DFT code, r²SCAN single point, 11 runs: from 23 s (24 atoms, 324 k-points) to 8.5 min (96 atoms, 20 k-points, cell with vacuum) on 16 vCPUs, summing to 22 min.", "Together these used 12 vCPU-hours.", "These runs were for 7 cuts of its faces together."]}}